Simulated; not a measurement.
{"formula": "Pd4Si", "space_group": "Cmmm", "property": "surface energy and work function", "of": {"face": "(0 0 1)", "terminations": ["2 Pd, with Pd2Si at 1.93 Å beneath it as cut", "Pd2Si, with 2 Pd at 1.94 Å beneath it as cut"]}, "method": {"name": "r²SCAN on a slab", "program": "dft", "known_error": "In our r²SCAN tests, work functions were 0.2 eV too low on average and up to 0.7 (37 faces of 16 crystals), and five elements' mean surface energies within 21% of measurement; compounds' are untested."}, "notes": ["The surface stress is rough: in our test on one face of a metal, it went from 0.8 to 1.9 N/m with the mesh and the thickness.", "The cut breaks 30.7 Pd–Pd (2.78 to 2.84 Å) and 10.2 Pd–Si (2.40 Å) bonds per nm², for the two new faces together.", "The slab's two sides differ, so its energy and stress are their means, and any pair of numbers is in the order of the terminations.", "The slab is bare and stoichiometric. A learned potential (PET-OMat) chose its cut and starting positions, from which r²SCAN relaxed it, with its middle held. A reconstruction may have been missed, and no other thickness was tried."], "structure": {"cell": {"a": 3.986, "b": 9.819, "c": 3.871}, "sites": [["Pd", "4i", 0, 0.3569, 0], ["Pd", "4j", 0, 0.1452, 0.5], ["Si", "2a", 0, 0, 0]], "relaxed_in": "r²SCAN", "starting_structure": "a calculated one from the Alexandria database", "slab": {"atoms": 20, "thickness_A": 15.5, "surface_cell": {"a": 3.99, "b": 5.3, "gamma": 67.9}}}, "values": {"mean_surface_energy_J_per_m2": 1.57, "work_function_eV": [4.39, 5.12], "mean_tensile_surface_stress_averaged_over_directions_N_per_m": 2.1, "outer_atoms_move_out_from_slab_middle_A": [{"Pd": -0.07}, {"Pd": 0.01, "Si": -0.04}]}, "ground_state": {"method": "r²SCAN", "program": "dft", "energy_above_hull_meV_per_atom": 20, "magnetic_order": "none"}, "notes_on_the_results": {"notes": ["Another cut of this face gives 1.65 J/m²."]}, "run_times": {"this_property": ["The learned potential PET-OMat, first guess at the structure, which DFT may not use (5 atoms): 15 s on 4 vCPUs (AMD EPYC).", "The learned potential PET-OMat, screening and relaxations of candidate slabs, 3 runs (at most 112 atoms): from 25 s (1 face) to 3.9 min (13 faces) on 16 vCPUs, summing to 5.0 min.", "r²SCAN relaxation in a fixed cell, 2 runs (cell with vacuum, 4 steps): 30 s (30 atoms, 49 k-points) and 43 s (40 atoms, 40 k-points) on 16 vCPUs (AMD EPYC).", "r²SCAN single point, 3 runs: from 19 s (10 atoms, 1,428 k-points) to 69 s (40 atoms, 84 k-points, cell with vacuum) on 16 vCPUs (AMD EPYC), summing to 2.0 min.", "r²SCAN single point, 5 runs: from 14 s (5 atoms, 3,332 k-points) to 76 s (20 atoms, 154 k-points, cell with vacuum) on 4 vCPUs, summing to 3.8 min.", "r²SCAN relaxation in a fixed cell (20 atoms, 100 k-points, cell with vacuum, 6 steps): 68 s on 4 vCPUs (Intel Xeon 6975P-C).", "r²SCAN relaxation in a fixed cell (20 atoms, 70 k-points, cell with vacuum, 3 steps): 3 s on one H100 GPU.", "Together these used 2.5 vCPU-hours and 3 s of an H100.", "These runs were for 4 cuts of its faces together."]}}